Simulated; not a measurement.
{"formula": "YFeCo", "space_group": "Imma", "property": "electric field gradients and quadrupole couplings", "method": {"name": "r²SCAN", "program": "dft", "known_error": "In our tests on 74 crystals, none a known magnet or with a U, 83 quadrupole couplings lay typically 10% from the measured ones, but small ones can be far off, and in four salts with nearly degenerate d orbitals Fe's Mössbauer splittings were mostly 1.6 to 3 times too large."}, "notes": ["The gradients are for atoms at rest. Vzz is the tensor's principal value of largest size. A coupling is the size of eQVzz/h, for the isotope's tabulated quadrupole moment Q (Stone, IAEA, INDC(NDS)-0833, 2021).", "The gradients are those of the magnetic state, whose order, uneven filling of the orbitals or slight distortion can give a site a gradient or an asymmetry that the structure's symmetry forbids. Where it makes a site's atoms differ, the largest is given. An NQR line leaves out the hyperfine field of that order, which would split it.", "The remaining notes are on the crystal's structure and ground state.", "r²SCAN puts the magnetic metals Cr, Fe and Co too low in energy beside many of their compounds, so one that has been made can seem unstable, most of all where that element is among its competing phases.", "r²SCAN can give a metal moments that are too large, or that the real one lacks, and can choose the wrong order."], "caution": "Some of these results are doubtful; see the notes after them.", "structure": {"cell": {"a": 5.228, "b": 5.254, "c": 7.041}, "sites": [["Y", "4e", 0, 0.25, 0.6293], ["Fe", "4c", 0.25, 0.25, 0.25], ["Co", "4a", 0, 0, 0]], "relaxed_in": "r²SCAN", "starting_structure": "a calculated one from the Materials Project"}, "values": {"sites": {"Y": {"Vzz_1e21_V_per_m2": -2.04, "asymmetry": 0.64}, "Fe": {"Vzz_1e21_V_per_m2": -3.52, "asymmetry": 0.33}, "Co": {"Vzz_1e21_V_per_m2": -3.74, "asymmetry": 0.78, "Vzz_axis": "at 31° to its shortest bond (to Fe)", "isotope": "59Co", "quadrupole_coupling_size_MHz": 38.0, "highest_NQR_line_MHz": 7.6}}}, "ground_state": {"method": "r²SCAN", "program": "dft", "energy_above_hull_meV_per_atom": 72, "magnetic_order": "ferromagnetic"}, "notes_on_the_results": {"notes": ["By Löwdin's projections, Co's d orbitals hold 7.80 electrons, and dxy + dx²−y² − (dxz + dyz)/2 − dz² is +0.01, with z along the axis of Vzz. These counts move charge from anions to cations, so they compare only between sites with like neighbours, and to about 0.03 electron. A positive imbalance makes Vzz more positive, but uneven p orbitals, which aren't counted, often outweigh it.", "At Y and Fe, a coarser mesh of k-points may change the gradient by up to a quarter, or by 0.04 × 10²¹ V/m² where it is small."]}, "run_times": {"this_property": ["r²SCAN single point with electric field gradients, 2 runs (6 atoms, spin-polarised): 47 s (2,000 k-points) and 2.1 min (16×16×16 k-mesh) on 16 vCPUs (Intel Xeon).", "r²SCAN single point (6 atoms, 10×10×10 k-mesh, spin-polarised): 33 s on 16 vCPUs (Intel Xeon).", "Together these used 55 vCPU-minutes."]}}